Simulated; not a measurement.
{"formula": "Sr2Cr3O8", "space_group": "P-1", "property": "lattice thermal conductivity", "of": {"temperature_K": 600}, "method": {"name": "the phonons' Boltzmann equation with three-phonon, four-phonon and isotope scattering but none by spins, and wave-like tunnelling between branches, on forces from r²SCAN+U", "program": "The DFT code, phono3py 4.13 and FourPhonon 1.3, with our own scripts for the force constants", "known_error": "In our test of r²SCAN near 300 K on 7 crystals with such strongly damped phonons, it was typically a factor of 1.4 from the measured value, and mostly too low. None of those was a metal or a magnet, or held hydrogen."}, "notes": ["The crystal is taken as perfectly ordered, and any mixing of its elements on one kind of site, as in a solid solution, would usually lower the conductivity, and greatly if their masses differ widely.", "The conductivity is a mean over directions, for the perfect lattice as it is at 0 K, whether or not that survives to this temperature.", "The force constants were fitted to the forces in 142 randomly displaced supercells, with Born charges found by perturbation theory with PBEsol+U, on the crystal as relaxed in that, with a U of 2.8 eV on Cr.", "The forces are those of the ferromagnetic state that was calculated, at 0 K. Heat that the spins carry is left out, and so is their scattering of phonons. That scattering would lower the lattice's part, above all where the spins are disordered. In our test at 300 K, MnF₂, MnO and MnTe, and NiO and Fe₂O₃ with a U, came out at 0.7 to 1.4 times their measured conductivities, but Cr₂O₃ at 3.4 times.", "The strongest bonds set the cubic forces' share, which says little of a loosely held atom.", "The carriers' medians are weighted by the heat that each mode carries, and that of the free path needn't be the product of the other two. These medians follow whichever modes still carry the heat, so more scattering can raise them.", "Branches are counted from the lowest at each wavevector.", "The phonons' mesh has 693 wavevectors, and a listed mode's share of the heat is that of all its equivalent wavevectors together. The modes nearest Γ also stand for the longer waves that the mesh misses, so their shares, and those of the lowest frequencies, depend on the mesh.", "Tunnelling between branches is in the conductivity, and is left out of the shares of the heat and of the medians.", "An element's sites are numbered in the order in which the structure lists them.", "The heat capacity and the diffusivity too are the vibrations' alone.", "Wavevectors q are in the reciprocal axes of the conventional cell.", "The remaining notes are on the crystal's structure and ground state.", "r²SCAN+U can choose the wrong magnetic order, or give one to a crystal that really has none.", "With a U, an order of the d orbitals can distort a crystal far more than it really does."], "caution": "Some of these results are doubtful; see the notes after them.", "structure": {"cell": {"a": 5.065, "b": 5.984, "c": 6.46, "alpha": 63.52, "beta": 72.38, "gamma": 89.98}, "sites": [["Sr", "2i", 0.1762, 0.7194, 0.5519], ["Cr", "1a", 0, 0, 0], ["Cr", "2i", 0.4895, 0.2609, 0.9973], ["O", "2i", 0.1106, 0.6963, 0.1743], ["O", "2i", 0.1231, 0.121, 0.1923], ["O", "2i", 0.4017, 0.0902, 0.8114], ["O", "2i", 0.4806, 0.5845, 0.796]], "relaxed_in": "r²SCAN+U (U = 1 eV on Cr)", "starting_structure": "a guess, made by putting other elements into a known structure and scaling its cell"}, "values": {"conductivity_W_per_m_K": 3.9, "conductivity_by_axis_W_per_m_K": {"a": 4.3, "b": 3.7, "c": 3.5}, "principal_conductivities_W_per_m_K": [3.5, 3.7, 4.5], "isotopically_pure_conductivity_W_per_m_K": 3.9, "conductivity_in_100_nm_grains_W_per_m_K": 3.0, "conductivity_by_axis_within_one_100_nm_grain_W_per_m_K": {"a": 3.4, "b": 3.0, "c": 2.5}, "frequency_below_which_heat_is_carried_in_100_nm_grains_cm-1": {"50%": 77, "90%": 255}, "percent_of_heat_by_the_lowest_three_branches_in_100_nm_grains": 74, "lattice_thermal_diffusivity_mm2_per_s": 1.3, "isochoric_heat_capacity_MJ_per_m3_K": 3.02, "heat_carriers": {"median_free_path_nm": 22, "median_speed_km_per_s": 3.5, "median_lifetime_ps": 5.5, "percent_of_heat_capacity_that_carries_half_the_heat": 0.56}, "frequency_below_which_heat_is_carried_cm-1": {"50%": 60, "90%": 206}, "percent_of_heat_by_frequency_cm-1": {"0 to 50": 36, "50 to 100": 40, "100 to 150": 9, "150 to 200": 4, "200 to 250": 3, "250 to 300": 1, "300 to 350": 1, "over 350": 5}, "percent_of_heat_by_branch": {"1": 27, "2": 30, "3": 24, "4": 2, "5": 1, "6": 1, "7 to 39": 15}, "modes_that_carry_the_most_heat": [{"branch": 1, "at": "q = (0, 1/9, 0)", "equivalent_wavevectors": 2, "frequency_cm-1": 23, "speed_km_per_s": 4.4, "lifetime_ps": 40, "percent_of_heat": 2.9}, {"branch": 2, "at": "q = (1/11, 0, 1/7)", "equivalent_wavevectors": 2, "frequency_cm-1": 33, "speed_km_per_s": 3.9, "lifetime_ps": 44, "percent_of_heat": 2.8}, {"branch": 3, "at": "q = (0, 0, 1/7)", "equivalent_wavevectors": 2, "frequency_cm-1": 58, "speed_km_per_s": 6.5, "lifetime_ps": 16, "percent_of_heat": 2.7}, {"branch": 3, "at": "q = (1/11, 0, 0)", "equivalent_wavevectors": 2, "frequency_cm-1": 44, "speed_km_per_s": 6.8, "lifetime_ps": 16, "percent_of_heat": 2.6}, {"branch": 3, "at": "q = (0, 1/9, 0)", "equivalent_wavevectors": 2, "frequency_cm-1": 47, "speed_km_per_s": 6.6, "lifetime_ps": 14, "percent_of_heat": 2.3}, {"branch": 1, "at": "q = (1/11, 0, 0)", "equivalent_wavevectors": 2, "frequency_cm-1": 22, "speed_km_per_s": 3.5, "lifetime_ps": 45, "percent_of_heat": 1.9}, {"branch": 3, "at": "q = (0, 1/9, 1/7)", "equivalent_wavevectors": 2, "frequency_cm-1": 49, "speed_km_per_s": 6.2, "lifetime_ps": 11, "percent_of_heat": 1.8}, {"branch": 3, "at": "q = (1/11, −1/9, 0)", "equivalent_wavevectors": 2, "frequency_cm-1": 60, "speed_km_per_s": 6.6, "lifetime_ps": 11, "percent_of_heat": 1.6}], "heat_capacity_weighted_anharmonic_linewidth_percent_of_frequency": 4.1, "cubic_forces_at_classical_thermal_displacements_percent_of_harmonic": 21, "four_phonon_percent_of_heat_carrying_phonons_scattering": 8, "tunnelling_percent_of_conductivity": 14}, "ground_state": {"method": "r²SCAN+U", "program": "dft", "energy_above_hull_meV_per_atom": 85, "magnetic_order": "ferromagnetic", "kind_of_order_is_decided_in_this_method": false}, "notes_on_the_results": {"notes": ["The direction of the lowest principal value lies 12° from c.", "The conductivity would be 7% higher without four-phonon scattering, and unchanged in the relaxation-time approximation.", "Our own correction for the longest sound waves, which phono3py's mesh samples poorly, gives 14% of the conductivity.", "The grains' walls are taken to scatter every phonon. The conductivity in grains includes 0.54 W/(m K) of tunnelling, which was calculated again with the walls' scattering added to the modes' widths. The values by axis within one grain include tunnelling.", "Tunnelling isn't calculated again for the mean values without four-phonon scattering and with one isotope of each element, but is held at 0.53 W/(m K).", "By the fitted force constants, the lowest optical mode at Γ is 125 cm⁻¹, with 53% of its kinetic energy on Sr, 35% on Cr (28% on Cr2) and 12% on O; and the lowest mode of the waves that double the cell, at q = (1/2, 1/2, 1/2), is 65 cm⁻¹, with 62% of its kinetic energy on Sr, 27% on O (13% on O4) and 11% on Cr. A mode can be low because its atoms are heavy, so these shares needn't show which atom is held most loosely.", "At 600 K its phonons are strongly damped. Heat then also shifts their frequencies, which is left out, and can change the value by a third or more.", "A separate calculation of its harmonic spectrum, by frozen waves, found no imaginary mode at its own wavevectors.", "The remaining notes are on the crystal's structure and ground state.", "The crystal's relaxation began in space group C2/m with 13 atoms in the primitive cell, and didn't keep that symmetry.", "The magnetic order is undecided, since the lowest states are too close to rank with confidence.", "The gap depends on the order: in r²SCAN+U and on the same k-points, another state, with opposed spins and no net moment, has a gap that is 0.16 eV wider.", "In our tests on oxides of tetravalent or pentavalent Cr, so narrow a gap in r²SCAN with a U was typically a quarter of HSE06's. So it may be several times too narrow, though the only one that we could set against measurement was too wide."]}, "run_times": {"this_property": ["Drawing of randomly displaced supercells: 2 s on 4 vCPUs (AMD EPYC).", "r²SCAN+U single point, 146 runs (spin-polarised): from 14 s (39 atoms, 12 k-points) to 2.0 min (65 atoms, 16 k-points) on 16 vCPUs, summing to 81 min.", "PBEsol+U single point, 7 runs (13 atoms, spin-polarised): from 8 s (36 k-points, light settings) to 24 s (64 k-points) on 4 vCPUs, summing to 1.8 min.", "PBEsol+U single point (13 atoms, 288 k-points, spin-polarised): 19 s on 16 vCPUs (AMD EPYC).", "PBEsol+U search for the lowest filling of the orbitals, 2 runs (13 atoms, 3×3×3 k-mesh, spin-polarised, light settings): 11 to 61 s each on 4 vCPUs (AMD EPYC).", "PBEsol+U relaxation, 2 runs (13 atoms, spin-polarised): 17 s (280 k-points, 2 steps) and 29 s (120 k-points, 9 steps) on 16 vCPUs (AMD EPYC).", "PBEsol+U single point with band energies, 3 runs (13 atoms, 280 k-points, spin-polarised): from 17 s (bands at 45 k-points) to 25 s (bands at 397 k-points) on 16 vCPUs (AMD EPYC), summing to 60 s.", "PBEsol+U DFPT permittivity and Born charges with their ground state (13 atoms, 280 k-points, further k-points of its own for the field's response, spin-polarised): 2.6 min on 16 vCPUs (AMD EPYC).", "phono3py and FourPhonon, phonon Boltzmann transport with three-phonon scattering and randomly sampled four-phonon processes, after a fit of force constants to given forces (13 atoms, 693 three-phonon q-points): 9.1 min on 16 vCPUs (AMD EPYC).", "Together these used 26 vCPU-hours."]}}